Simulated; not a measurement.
{"formula": "CsLiGd2S4", "space_group": "Cmcm", "property": "electric field gradients and quadrupole couplings", "method": {"name": "r²SCAN+rVV10", "program": "dft", "known_error": "In our tests on 74 crystals, none a known magnet or with a U, 83 quadrupole couplings lay typically 10% from the measured ones, but small ones can be far off, and in four salts with nearly degenerate d orbitals Fe's Mössbauer splittings were mostly 1.6 to 3 times too large."}, "notes": ["The gradients are for atoms at rest. Vzz is the tensor's principal value of largest size. A coupling is the size of eQVzz/h, for the isotope's tabulated quadrupole moment Q (Stone, IAEA, INDC(NDS)-0833, 2021). A site's number counts its element's sites in the structure's order.", "Spin–orbit coupling is left out, which can move the gradients at and beside Gd. In our tests it moved some heavy elements' by next to nothing, and Bi's in Bi₂Se₃ by over half.", "The gradient at Gd is less sure than the known error says: in our tests on three metals, Gd's was 0.4 to 1.6 times the measured one.", "The gradients are those of the magnetic state, whose order, uneven filling of the orbitals or slight distortion can give a site a gradient or an asymmetry that the structure's symmetry forbids. Where it makes a site's atoms differ, the largest is given. An NQR line leaves out the hyperfine field of that order, which would split it.", "The remaining notes are on the crystal's structure and ground state.", "The gap in r²SCAN+rVV10 is typically 20 to 30% too narrow, by our tests.", "r²SCAN+rVV10 can choose the wrong magnetic order, or give one to a crystal that really has none."], "structure": {"cell": {"a": 4.089, "b": 13.88, "c": 14.122}, "sites": [["Cs", "4c", 0, 0.1046, 0.25], ["Li", "4c", 0, 0.8254, 0.25], ["Gd", "8f", 0, 0.3658, 0.0595], ["S", "4a", 0, 0, 0], ["S", "4c", 0, 0.4104, 0.25], ["S", "8f", 0, 0.258, 0.6035]], "relaxed_in": "r²SCAN+rVV10", "starting_structure": "a guess, made by putting other elements into another crystal's structure, and relaxing or resizing it with learned potentials"}, "values": {"sites": {"Cs": {"Vzz_1e21_V_per_m2": -4.64, "asymmetry": 0.72, "isotope": "133Cs", "quadrupole_coupling_size_MHz": 0.385, "highest_NQR_line_MHz": 0.078}, "Li": {"Vzz_1e21_V_per_m2": -0.083, "asymmetry": 0.29, "Vzz_axis": "along a", "isotope": "7Li", "quadrupole_coupling_size_MHz": 0.08, "highest_NQR_line_MHz": 0.041}, "Gd": {"Vzz_1e21_V_per_m2": 3.99, "asymmetry": 0.64, "isotope": "155Gd", "quadrupole_coupling_size_MHz": 122, "highest_NQR_line_MHz": 65.2}, "S1": {"Vzz_1e21_V_per_m2": 2.19, "asymmetry": 0.64, "isotope": "33S", "quadrupole_coupling_size_MHz": 3.68, "highest_NQR_line_MHz": 1.96}, "S2": {"Vzz_1e21_V_per_m2": 1.29, "asymmetry": 0.47, "isotope": "33S", "quadrupole_coupling_size_MHz": 2.17, "highest_NQR_line_MHz": 1.13}, "S3": {"Vzz_1e21_V_per_m2": 1.11, "asymmetry": 0.44, "isotope": "33S", "quadrupole_coupling_size_MHz": 1.85, "highest_NQR_line_MHz": 0.957}}}, "ground_state": {"method": "r²SCAN+rVV10", "program": "dft", "energy_above_hull_meV_per_atom": 0, "magnetic_order": "antiferromagnetic"}, "run_times": {"this_property": ["r²SCAN+rVV10 single point with electric field gradients (16 atoms, 96 k-points, spin-polarised): 49 s on 16 vCPUs (AMD EPYC)."]}}